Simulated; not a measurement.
{"formula": "CaLaAgSi3", "space_group": "Fmmm", "property": "orbital make-up of the electronic states", "method": {"name": "r²SCAN, with Löwdin's projections of the states", "program": "our DFT code", "known_error": "In our tests on 61 crystals, our DFT code and VASP agreed within 0.05 eV on a centre and 1 point on a share nine times in ten, but another choice of orbitals often changes a share by 10 to 60% of itself, and typically moves a centre by 0.1 eV, or by 0.3 for an early metal's d and 0.7 for a metal's p."}, "notes": ["Our DFT code projects the states on free atoms' orbitals, made orthogonal by Löwdin's method, and our own script averages over energy, so counts and shares are approximate.", "A shell's centre is the mean energy of the middle 80% of its filled states, over all its element's atoms, and its marks are the means around their 10% and 90% points. Its count includes its share of the bonds, so a formally empty shell has one too.", "Energies are from the Fermi level, and states are counted down to −12 eV, or −17 for La 5d and Si 3p. A shell may have gaps between its marks, so its centre is a mean and needn't be a level. Weight in a distant band can pull a mark far out, and the centre too.", "Densities of states are of both spins, and are converged to about 5%, except beside narrow peaks and in dips. Those at the Fermi level are averaged over about 0.1 eV, so beside a steep edge they take in its tail.", "The rest of the states lies in shells that aren't named, such as most elements' outer s, or in no orbital, as between the atoms. Most metals' empty p shells aren't projected on, so their neighbours' counts and shares take in part of that weight.", "The empty d shell of Ca is projected on for the shares, and not for the counts.", "The d shells of Ca and La are wide enough to take in part of the neighbours' states, so their weight in the filled states and at the Fermi level can be too high.", "The f shell of La is empty in the free atom, so its count is mixed in from other states, and its weight in the filled states and at the Fermi level depends much on the projection."], "values": {"filled_shells": {"La 5d": {"electrons_per_atom": 2.3, "centre_eV": -2.27, "lower_mark_eV": -7.2, "upper_mark_eV": -0.2}, "La 4f": {"electrons_per_atom": 0.1, "centre_eV": -2.19, "lower_mark_eV": -6.1, "upper_mark_eV": -0.3}, "Ag 4d": {"electrons_per_atom": 9.7, "centre_eV": -5.85, "lower_mark_eV": -6.7, "upper_mark_eV": -4.8}, "Si 3p": {"electrons_per_atom": 3.2, "centre_eV": -3.15, "lower_mark_eV": -7.2, "upper_mark_eV": -0.9}}, "states_at_the_fermi_level_per_eV_per_atom": 0.48, "mean_states_per_eV_per_atom_in_ranges_from_the_fermi_level": {"−1.5 to 0 eV": 0.4, "−0.3 to 0 eV": 0.45, "0 to 0.3 eV": 0.35, "0 to 1.5 eV": 0.43}, "shares_at_the_fermi_level_percent": {"La 5d": 46, "Si 3p": 25, "Ca 3d": 13, "Ag 4d": 3, "La 4f": 3, "the rest": 11}, "states_at_the_fermi_level_per_eV_per_atom_of_its_element": {"Ca 3d": 0.37, "La 5d": 1.3, "La 4f": 0.073, "Ag 4d": 0.075, "Si 3p": 0.24}}, "structure": {"cell": {"a": 8.412, "b": 8.799, "c": 14.376}, "sites": [["Ca", "8h", 0, 0.2452, 0], ["La", "8f", 0.25, 0.25, 0.25], ["Ag", "8i", 0, 0, 0.3385], ["Si", "8i", 0, 0, 0.1644], ["Si", "16n", 0.2431, 0, 0.0817]], "relaxed_in": "r²SCAN", "starting_structure": "a calculated one from the Open Quantum Materials Database"}, "ground_state": {"method": "r²SCAN", "program": "our DFT code", "energy_above_hull_meV_per_atom": 37, "magnetic_order": "none"}, "notes_on_the_results": {"notes": ["Within 1.5 eV of the Fermi level the density of states, per eV and atom and averaged over about 0.1 eV, is highest (0.94) at the upper end of that range. Within 1.5 eV of the Fermi level it is lowest (0.23) at −0.45 eV.", "The remaining notes are on the crystal's structure and ground state.", "The crystal lies 37 meV per atom above another structure of this formula, one from OQMD in space group Fmmm too but with its atoms arranged differently."]}, "run_times": {"this_property": ["Our DFT code, r²SCAN single point with density of states, 2 runs (12 atoms, 7×7×7 k-mesh, 12×12×12 k-mesh for the density of states): 29 to 34 s each on 16 vCPUs (AMD EPYC).", "Of these, the runs added for the analysis of the shells (methods run: r²SCAN) used 9.1 vCPU-minutes.", "Of these, the runs added for the analysis of the Fermi level (methods run: r²SCAN) used 7.7 vCPU-minutes.", "A calculation may also rest on runs that weren't added for it."]}}